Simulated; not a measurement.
{"formula": "Y3Se4", "space_group": "C2/m", "property": "relaxed structure and formation energy", "method": {"name": "r²SCAN+rVV10", "program": "dft"}, "notes": ["A learned potential took the relaxation's first steps, and DFT finished it. No distortion of lower symmetry was looked for, except any that an order of spins or orbitals brings, so the crystal may be unstable against one.", "The hull is built from a list of measured and predicted phases of these elements, in the same method. Most of those were relaxed by a learned potential and then loosely by DFT, which in a few left the potential's cell as it was.", "In our tests the cohesive energies of 22 transition metals missed by 0.4 eV per atom on average, and a compound carries its elements' errors in proportion.", "The states at the Fermi level are averaged over about 0.1 eV.", "A label such as Y1 counts that element's sites, in the structure's order.", "The formation energy is relative to hcp Y (ferromagnetic in r²SCAN+rVV10, unlike the real metal; the moments lower that metal by about 40 meV per Y atom) and trigonal Se."], "structure": {"cell": {"a": 14.927, "b": 4.072, "c": 7.099, "beta": 116.54}, "sites": [["Y", "2a", 0, 0, 0], ["Y", "4i", 0.2675, 0, 0.2775], ["Se", "4i", 0.1215, 0, 0.4428], ["Se", "4i", 0.3645, 0, 0.0086]], "relaxed_in": "r²SCAN+rVV10", "before_relaxation": {"source": "a calculated one from the Alexandria database", "space_group": "C2/m", "cell": {"a": 15.109, "b": 4.101, "c": 7.154, "beta": 116.67}, "sites": [["Y", "2a", 0, 0, 0], ["Y", "4i", 0.2661, 0, 0.2765], ["Se", "4i", 0.1227, 0, 0.443], ["Se", "4i", 0.3649, 0, 0.0099]]}}, "values": {"formation_energy_eV_per_atom": -2.125, "energy_above_hull_meV_per_atom": 58, "cohesive_energy_eV_per_atom": 5.53, "band_gap_eV": 0.0, "states_at_fermi_level_per_eV_per_atom": 0.33, "unenhanced_sommerfeld_coefficient_mJ_per_K2_per_mol_of_atoms": 0.79, "density_g_per_cm3": 5.01, "volume_Å3_per_atom": 27.58, "magnetic_order": "none", "dimensions_of_bonding": 3, "is_polar": false, "nearest_neighbours_Å": {"Y–Se": 2.81}, "neighbours": {"Y1": "6 Se (2 at 2.84 and 4 at 2.89 Å) and 2 Y at 3.58 Å [YSe₆ octahedron, angles 85 to 95°]", "Y2": "6 Se at 2.81 to 2.93 Å and 1 Y at 3.58 Å [YSe₆ octahedron, angles 83 to 99°]", "Se1": "4 Y (2 at 2.81, 1 at 2.84 and 1 at 2.90 Å)", "Se2": "5 Y (1 at 2.87, 2 at 2.89 and 2 at 2.93 Å)"}, "lowest_mixture_of_other_formulas": [{"formula": "Y5Se6", "space_group": "C2/m", "share_of_atoms": 0.524, "formation_energy_eV_per_atom": -2.163, "structure_is_from": "Alexandria"}, {"formula": "Y2Se3", "space_group": "Fddd", "share_of_atoms": 0.476, "formation_energy_eV_per_atom": -2.192, "structure_is_from": "the Materials Project"}], "energy_above_that_mixture_meV_per_atom": 52}, "notes_on_the_results": {"notes": ["Through its 6 Se, Y1 shares faces with 2 Y, edges with 2 Y, and corners with 12 Y (Y–Se–Y 126 to 137°). Through its 6 Se, Y2 shares a face with 1 Y, edges with 6 Y, and corners with 6 Y (Y–Se–Y 126 to 137°).", "The crystal lies 58 meV per atom above another structure of this formula, one built by analogy with a form of Y₃Se₂S₂, in space group C2/m too but with its atoms arranged differently. That structure has a formation energy of −2.182 eV per atom and 26.8 Å³ per atom, and is listed with 7 atoms in its primitive cell. On its own mesh of k-points, that structure's gap is zero in r²SCAN+rVV10.", "No lower state came from starting with parallel or opposed spins. The first, coarse run had moments, which died in the relaxation."], "on_the_method": {"known_error": "On compounds with a large volume per atom in our tests, it missed measured formation enthalpies by 0.06 eV per atom and volumes by 1.7% on average. Its competing phases and elements may have used any of our builds. Put on one zero, their energies agreed within 0.13 meV per atom in nine of ten, but about one magnetic run in fifty ended in another state."}}, "run_times": {"relaxation_and_ground_state": ["The learned potential PET-MAD, first guess at the structure, which DFT may not use (7 atoms): 14 s on 4 vCPUs (AMD EPYC).", "r²SCAN+rVV10 single point, 5 runs (7 atoms): from 10 s (200 k-points, light settings) to 15 s (240 k-points, light settings) on 4 vCPUs (Intel Xeon), summing to 66 s.", "r²SCAN+rVV10 single point, 8 runs: from 5 s (7 atoms, 200 k-points, spin-polarised, light settings) to 17 s (14 atoms, 120 k-points, spin-polarised, light settings) on 16 vCPUs, summing to 86 s.", "r²SCAN+rVV10 relaxation, 2 runs (7 atoms, 192 k-points, spin-polarised, 5 steps): 9 to 18 s each on 16 vCPUs.", "r²SCAN+rVV10 single point with band energies (7 atoms, 240 k-points, bands at 296 k-points): 12 s on 16 vCPUs (Intel Xeon).", "Together these used 39 vCPU-minutes."]}}